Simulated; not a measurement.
{"formula": "CdInSbTe", "space_group": "R3m", "property": "point defect", "of": {"defect": "N on Te's site"}, "method": {"name": "r²SCAN+rVV10 supercell at one k-point, searched from several starting structures in PBEsol, corrected for its size, and set against HSE06's band edges", "program": "VASP 6.6.1, with our DFT code for the band edges and the permittivity, and pydefect 0.10.1 for the correction", "known_error": "Twenty-four acceptors' levels were 0.26 eV from measured ones on average, and mostly too deep; formation energies were 0.5 eV off for Schottky and Frenkel pairs, nearly all in halides, and a like calculation of neutral oxygen vacancies was 0.8 eV off."}, "notes": ["Charges from +1 to −1 were calculated, in a supercell of 48 atoms whose images lie 12.2 Å apart. There, at one mean-value k-point, away from Γ, VASP relaxed ten defect structures with PBEsol, and then, with r²SCAN+rVV10, the best at each charge that the defect held. A relaxation stops, often at its first step in the second functional, once it is predicted to gain under 4 meV more in the first or 8 meV in the second, and that gain is counted. One that runs out of steps may have up to 50 meV left. The size correction (after Kumagai and Oba) uses a static permittivity of 13.3 to 13.8 by axis. Across a direct gap of only 0.54 eV that permittivity may be too large, and so the correction too small.", "N₂ is taken as no richer than at 1000 K and 1 bar, and all else is at 0 K.", "Only the nearest neighbours are listed, so longer bonds may be left out.", "The remaining notes are on the crystal's structure and ground state.", "The ground state's two gaps alone don't show whether spin–orbit coupling has inverted the bands.", "Without spin–orbit coupling, a narrow gap in r²SCAN+rVV10 of a compound of Sb, Te, Hg or Tl can be too wide as well as too narrow.", "With spin–orbit coupling a gap in r²SCAN+rVV10 is usually too narrow, unless the bands are inverted, so it needn't be nearer the real one than the gap without."], "caution": "Some of these results are doubtful; see the notes after them.", "structure": {"cell": {"a": 4.605, "c": 22.666}, "sites": [["Cd", "3a", 0, 0, 0], ["In", "3a", 0, 0, 0.4961], ["Sb", "3a", 0, 0, 0.123], ["Te", "3a", 0, 0, 0.6217]], "relaxed_in": "r²SCAN+rVV10", "starting_structure": "a calculated one, made by putting other elements into a structure from the Materials Project or the Crystallography Open Database and relaxing it with the learned potential PET-OMat"}, "values": {"host_band_gap_eV": 0.81, "stable_charges": [0, -1], "transition_levels": [{"charges": "0/-1", "above_valence_band_eV": 0.03, "below_conduction_band_eV": 0.78, "kind": "shallow acceptor"}], "formation_energy_with_fermi_level_at_valence_band_top_eV": {"0": 2.79, "-1": 2.82}, "formation_energy_with_fermi_level_in_mid_gap_eV": 2.42, "growth_for_these_energies": {"favours_the_defect": "most", "chemical_potentials_from_elements_at_0_K_eV": {"N": -1.03, "Te": -1.03}, "in_equilibrium_with": ["the phases into which the crystal would decompose, in its place", "elemental Cd", "N₂ gas at 1000 K and 1 bar", "solid CdTe from the Materials Project"]}}, "ground_state": {"method": "r²SCAN+rVV10", "program": "our DFT code", "energy_above_hull_meV_per_atom": 17, "magnetic_order": "none"}, "notes_on_the_results": {"notes": ["Aligned by the mean electrostatic potential, HSE06's valence-band top lies 0.15 eV below r²SCAN+rVV10's, and its conduction-band bottom 0.14 eV above r²SCAN+rVV10's, whose gap is 0.52 eV with the supercell's settings. These values leave out spin–orbit coupling, which narrows the ground state's gap by 0.23 eV. Unless it is said below, a deep level stays put while those edges move, so its depth changes by that edge's shift.", "The level (0/−1) is shallow: no deeper state of its hole was found by a search that began in PBEsol, and a hydrogen-like model with a calculated band mass of 0.44 free-electron masses binds it by roughly 0.032 eV.", "At a charge of −1, it has 1 In at 2.18 Å and 3 Cd at 2.23 Å, where Te had 3 Cd at 2.85 Å and 1 In at 2.85 Å.", "These energies put the crystal 17 meV per atom above its competing phases of other formulas, which is within the functional's error, so it is taken as level with them, which narrows the chemical potentials' range or fixes them.", "With the Fermi level at the valence-band top, the formation energy is 4.39 eV at a charge of +1. By these runs that charge is never stable, and in a larger cell the defect may not keep it."]}, "run_times": {"this_property": ["Our DFT code, r²SCAN single point, 2 runs (4 atoms): 4 s (64 k-points) and 8 s (256 k-points) on 4 vCPUs (Intel Xeon 6975P-C).", "Our DFT code, r²SCAN single point with band energies, 3 runs (4 atoms, 196 k-points): from 5 s (bands at 3 k-points) to 24 s (bands at 98 k-points) on 4 vCPUs, summing to 34 s.", "Our DFT code, HSE06 single point (4 atoms, 108 k-points): 27 s on 16 vCPUs (AMD EPYC).", "Our DFT code, r²SCAN DFPT Γ-point phonons, permittivity and Born charges with their ground state (4 atoms, 256 k-points, further k-points of its own for the field's response): 2.1 min on 4 vCPUs (Intel Xeon 6975P-C).", "pydefect, finite-size charge corrections, 9 runs: 2 s each on 4 vCPUs (AMD EPYC), summing to 18 s.", "Its runs, timed or not, include those on the perfect crystal, and any on an element, but not those behind its hull of competing phases."]}}